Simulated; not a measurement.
{"formula": "Na2MnU2(C2O4)6·4H2O", "space_group": "P-1", "property": "effective masses", "method": {"name": "r²SCAN+U without spin–orbit coupling or phonons, as the bare bands' conductivity masses, averaged over each edge's carriers at 300 K", "program": "The DFT code and BoltzTraP2 26.3.1"}, "notes": ["A carrier's mass is the harmonic mean over directions.", "The distance to the next band is the least at one k-point, among the states within 0.1 eV of the edge.", "A density-of-states mass is that of one band with both spins which would hold as many carriers.", "The moments are held in their order, which a real crystal may have lost at 300 K. Another order, even of nearly the same energy, can halve or double a heavy mass.", "Values are capped at 50 mₑ. A heavier mass is only rough, and the interpolation's noise can make it far too light.", "These masses can depend strongly on the U, and with the same U two codes differed by a quarter in one of our tests. Real carriers in such a crystal may hop as small polarons, which are left out.", "In reality an actinide's 5f bands are much changed by spin–orbit coupling and by correlation, which are left out, so the figures for any edge that is made of them are only a rough guide.", "Coordinates of k are in the reciprocal axes of the conventional cell.", "The remaining notes are on the crystal's structure and ground state.", "The ground state's moments on uranium are the spins alone, without the orbital moments that spin–orbit coupling brings. The real moments on uranium, and their order, may be quite different, or they may vanish.", "In our tests on oxides, the gap in r²SCAN with a U missed measured ones by 0.5 eV on average, and was about as often too wide as too narrow.", "r²SCAN+U can choose the wrong magnetic order, or give one to a crystal that really has none."], "caution": "Some of these results are doubtful; see the notes after them.", "values": {"electron_mass_mₑ": "over 50", "electron_masses_by_direction_mₑ": {"at 6° from [1−10]": "over 50", "at 17° from [110]": "over 50", "at 3° from the normal to the ab plane": "over 50"}, "electron_density_of_states_mass_mₑ": 13, "effective_density_of_conduction_states_at_300_K_per_cm3": 1.2e+21, "conduction_bottom_at": "zone-boundary point k = (0, 0, 0.5)", "distance_to_the_next_conduction_band_of_its_spin_eV": 0.0, "distance_to_the_conduction_bottom_of_the_other_spin_eV": 0.82, "hole_mass_mₑ": 18, "hole_masses_by_direction_mₑ": {"at 10° from b": 7.3, "at 10° from the normal to the bc plane": 43, "at 4° from the normal to the ab plane": "over 50"}, "hole_density_of_states_mass_mₑ": 8.0, "effective_density_of_valence_states_at_300_K_per_cm3": 5.7e+20, "valence_top_at": "zone-boundary point k = (0, 0.5, 0.5)", "distance_to_the_next_valence_band_of_its_spin_eV": 0.14, "distance_to_the_valence_top_of_the_other_spin_eV": 1.35}, "structure": {"cell": {"a": 6.466, "b": 7.861, "c": 12.796, "alpha": 75.73, "beta": 85.05, "gamma": 68.97}, "sites": [["Na", "2i", 0.2492, 0.8357, 0.2874], ["Mn", "1a", 0, 0, 0], ["U", "2i", 0.265, 0.3375, 0.3033], ["H", "2i", 0.1701, 0.2038, 0.8168], ["H", "2i", 0.2517, -0.0062, 0.8066], ["H", "2i", 0.3357, 0.0509, 0.1007], ["H", "2i", 0.4328, 0.8481, 0.0772], ["C", "2i", 0.0267, 0.5901, 0.4787], ["C", "2i", 0.1895, 0.7516, 0.7256], ["C", "2i", 0.202, 0.5845, 0.057], ["C", "2i", 0.2814, 0.5457, 0.72], ["C", "2i", 0.3081, 0.3822, 0.0418], ["C", "2i", 0.4729, 0.9317, 0.4744], ["O", "2i", 0.0167, 0.171, 0.2723], ["O", "2i", 0.0412, 0.2873, 0.4682], ["O", "2i", 0.1368, 0.5987, 0.3928], ["O", "2i", 0.1395, 0.7175, 0.9773], ["O", "2i", 0.1432, 0.466, 0.7253], ["O", "2i", 0.1947, 0.0761, 0.8567], ["O", "2i", 0.1871, 0.5971, 0.1544], ["O", "2i", 0.299, 0.9405, 0.0999], ["O", "2i", 0.3329, 0.2582, 0.131], ["O", "2i", 0.3299, 0.827, 0.7283], ["O", "2i", 0.36, 0.3528, 0.9517], ["O", "2i", 0.3855, -0.001, 0.3819], ["O", "2i", 0.4822, 0.2329, 0.4728], ["O", "2i", 0.4872, 0.4745, 0.7109]], "relaxed_in": "r²SCAN+U (U = 1.7 eV on Mn and 1 eV on uranium)", "starting_structure": "a measured one from the Crystallography Open Database"}, "ground_state": {"method": "r²SCAN+U", "program": "dft", "energy_above_hull_meV_per_atom": 46, "magnetic_order": "ferromagnetic", "kind_of_order_is_decided_in_this_method": false}, "notes_on_the_results": {"notes": ["Electrons, whose edge lies at the zone-boundary point k = (0, 0, 0.5): 57 mₑ at 6° from [1−10], 320 at 17° from [110] and 420 at 3° from the normal to the ab plane, with a harmonic mean of 130. Their density-of-states mass, that of one band with both spins which would hold as many carriers as all their valleys do, is 13.0 mₑ. At the edge's own wavevector, the next band of its spin lies 0.05 eV higher. Among the states within 0.1 eV of the edge, that vertical distance falls to zero. The other spin's edge lies about 0.82 eV higher.", "Holes, whose edge lies at the zone-boundary point k = (0, 0.5, 0.5): 7.27 mₑ at 10° from b, 43.4 at 10° from the normal to the bc plane and 100 at 4° from the normal to the ab plane, with a harmonic mean of 17.6. Their density-of-states mass, that of one band with both spins which would hold as many carriers as all their valleys do, is 7.99 mₑ. At the edge's own wavevector, the next band of its spin lies 0.29 eV lower. Among the states within 0.1 eV of the edge, that vertical distance falls to about 0.14 eV. The other spin's edge lies about 1.35 eV lower.", "HSE06 puts the conduction bottom at zone-boundary point k = (0.5, 0.5, 0.5), so the electrons' masses may differ from these.", "HSE06 puts the valence top at zone-boundary point k = (0.5, 0.5, 0.5), so the holes' masses may differ from these.", "The gap of these bands, 1.59 eV, is well under HSE06's, 3.09, so their edges may be other states than the real ones, or have other shapes.", "The remaining notes are on the crystal's structure and ground state.", "The magnetic order is undecided, since the lowest states are too close to rank with confidence."], "on_the_method": {"known_error": "We have no test on magnets or on bands as narrow as its electrons' and holes', whose masses depend strongly on the functional and the U, and whose real carriers often hop as small polarons."}}, "run_times": {"this_property": ["r²SCAN+U single point with band energies, 4 runs (53 atoms, 96 k-points, spin-polarised): from 5.3 min (bands at 53 k-points) to 9.5 min (bands at 320 k-points) on 16 vCPUs (AMD EPYC), summing to 29 min.", "BoltzTraP2, band interpolation and Boltzmann transport (53 atoms, 12 bands, 204 irreducible k-points): 5 s on 4 vCPUs (AMD EPYC).", "Together these used 7.8 vCPU-hours."]}}